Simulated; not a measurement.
{"formula": "GdV2Al20", "space_group": "Fd-3m", "property": "altermagnetism and spin splitting", "method": {"name": "r²SCAN", "program": "dft", "known_error": "Its classing of a given order agreed with a second analysis for all 137 antiferromagnets in our tests, so it is as sure as the calculated order and structure."}, "notes": ["In the calculated order, spins are opposed in half of the Gd–Gd pairs at 6.24 Å. The real crystal's pattern can be another.", "The remaining notes are on the crystal's structure and ground state.", "r²SCAN can choose the wrong magnetic order in a metal."], "caution": "The crystal's structure or ground state is in some doubt; see the notes after the results.", "structure": {"origin_choice": 2, "cell": {"a": 14.405}, "sites": [["Gd", "8a", 0.125, 0.125, 0.125], ["V", "16d", 0.5, 0.5, 0.5], ["Al", "16c", 0, 0, 0], ["Al", "48f", 0.4869, 0.125, 0.125], ["Al", "96g", 0.0588, 0.0588, 0.3257]], "relaxed_in": "r²SCAN", "starting_structure": "a calculated one from the Open Quantum Materials Database"}, "values": {"is_altermagnet": false, "largest_spin_moment_within_a_sphere_μB": 7.06}, "ground_state": {"method": "r²SCAN", "program": "dft", "energy_above_hull_meV_per_atom": 0, "magnetic_order": "antiferromagnetic", "kind_of_order_is_decided_in_this_method": false}, "notes_on_the_results": {"notes": ["It isn't an altermagnet, since a translation takes one spin's atoms to the other's, which makes the two spins' bands the same at every k-point. None of the orders that were searched is one.", "The remaining notes are on the crystal's structure and ground state.", "The magnetic order is undecided, since the lowest states are too close to rank with confidence."]}}